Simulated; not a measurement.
{"formula": "ScNi5", "space_group": "P6/mmm", "property": "surface energy and work function", "of": {"face": "(1 0 -1 1)", "terminations": ["half a plane of Ni, with Ni at 0.47 Å and Ni at 0.94 Å beneath it as cut", "half a plane of Ni, with ScNi2 at 0.94 Å beneath it as cut"]}, "method": {"name": "r²SCAN on a slab", "program": "dft", "known_error": "In our r²SCAN tests on four faces of Fe and Ni, work functions were 0.25 to 1.0 eV too low, and Fe's mean surface energy matched measurement; other magnets' are untested."}, "notes": ["The slab was started in the crystal's magnetic order, and no other was tried at the face.", "The surface stress is rough: in our test on one face of a metal, it went from 0.8 to 1.9 N/m with the mesh and the thickness.", "The moments are sizes, for each element's outermost atoms, however deep those lie. Each is within a sphere whose radius is about 0.4 of its atom's shortest bond, so a change in that bond at the face changes the value by that alone.", "The cut leaves half of one plane on each side, and a face that ends in a whole plane can have very different values.", "The cut breaks 35.8 Ni–Ni (2.35 to 2.71 Å) and 32.0 Sc–Ni (2.71 to 3.06 Å) bonds per nm², for the two new faces together.", "The slab's two sides differ, so its energy and stress are their means, and any pair of numbers is in the order of the terminations.", "The slab is bare and stoichiometric. A learned potential (PET-OMat) chose its cut and starting positions, from which r²SCAN relaxed it, with its middle held. A reconstruction may have been missed, and no other thickness was tried.", "The remaining notes are on the crystal's structure and ground state.", "r²SCAN can give a metal moments that are too large, or that the real one lacks, and can choose the wrong order."], "structure": {"cell": {"a": 4.701, "c": 3.916}, "sites": [["Sc", "1a", 0, 0, 0], ["Ni", "2c", "1/3", "2/3", 0], ["Ni", "3g", 0.5, 0, 0.5]], "relaxed_in": "r²SCAN", "starting_structure": "a measured one from the Crystallography Open Database", "slab": {"atoms": 48, "thickness_A": 11.3, "surface_cell": {"a": 6.12, "b": 9.04, "gamma": 73.9}}}, "values": {"mean_surface_energy_J_per_m2": 2.24, "work_function_eV": [4.29, 4.23], "mean_tensile_surface_stress_averaged_over_directions_N_per_m": 1.5, "outer_atoms_move_out_from_slab_middle_A": [{"Ni": -0.18}, {"Ni": -0.14}], "moment_within_spheres_of_topmost_atoms_μB": [{"Ni": 0.68}, {"Ni": 0.61}], "their_moment_within_spheres_in_the_crystal_μB": [{"Ni": 0.4}, {"Ni": 0.4}]}, "ground_state": {"method": "r²SCAN", "program": "dft", "energy_above_hull_meV_per_atom": 14, "magnetic_order": "ferromagnetic"}, "notes_on_the_results": {"notes": ["Another cut of this face gives 2.22 J/m², as the mean of its two sides.", "Another cut of this face gives 2.27 J/m²."]}, "run_times": {"this_property": ["The learned potential PET-OMat, first guess at the structure, which DFT may not use (6 atoms): 12 s on 4 vCPUs (AMD EPYC).", "The learned potential PET-OMat, screening and relaxations of candidate slabs, 3 runs (at most 96 atoms): from 65 s (1 face) to 4.7 min (12 faces) on 16 vCPUs (AMD EPYC), summing to 7.0 min.", "r²SCAN relaxation in a fixed cell, 5 runs (spin-polarised, cell with vacuum, 4 steps): from 21 s (18 atoms, 64 k-points) to 4.8 min (48 atoms, 24 k-points) on 16 vCPUs (AMD EPYC), summing to 11 min.", "r²SCAN single point, 8 runs (spin-polarised): from 25 s (18 atoms, 144 k-points, cell with vacuum) to 9.8 min (48 atoms, 54 k-points, cell with vacuum) on 16 vCPUs (AMD EPYC), summing to 23 min.", "r²SCAN single point, 2 runs (6 atoms, spin-polarised): 18 s (2,448 k-points) and 77 s (2,688 k-points) on 4 vCPUs (AMD EPYC).", "Together these used 11 vCPU-hours.", "These runs were for 5 cuts of its faces together."]}}